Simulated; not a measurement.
{"formula": "La3Cu4P4O2", "space_group": "I4/mmm", "property": "shifts of the vibrations at Γ with pressure", "method": {"name": "harmonic modes at Γ, from force constants by perturbation theory in r²SCAN, in cells with 2% less and more volume, with the shape and atoms relaxed", "program": "The DFT code, with our own scripts for the modes and their slopes", "known_error": "In our only test on a metal, Sb, the slope was nearly twice the measured one, while in 14 insulators without moments, half of 62 measured slopes, all under 10 cm⁻¹ per GPa, were met within 0.4."}, "notes": ["A Grüneisen parameter is −d ln ν/d ln V, and a slope is that times the frequency over the bulk modulus, both at zero pressure and 0 K.", "Under 50 cm⁻¹ neither a Grüneisen parameter nor a slope counts as a value, since a small error in the forces can change them much.", "In our tests, two codes' Grüneisen parameters differed by up to 0.15 for lines above 170 cm⁻¹, and mostly by up to 0.4 for those from 90 to 150, and none under 90 was compared. For a line near 90 cm⁻¹ that pressure softens fast, they were −5.9 and −4.4.", "In our tests on 20 non-magnetic metals in r²SCAN, 1.5 times the k-points along each axis changed the highest line's Grüneisen parameter by 3% or less in 18, and by 10 and 14% in the other two.", "The k-points can move a metal's low modes far: in our tests a denser mesh raised one by half in one metal, and made a large imaginary one real in another."], "caution": "Some of these results are doubtful; see the notes after them.", "values": {"highest_mode_slope_cm-1_per_GPa": 3.5, "highest_mode_gruneisen_parameter": 0.75, "least_gruneisen_parameter_of_modes_from_50_cm-1": 0.75, "modes": [{"frequency_cm-1": 49, "symmetry": "Eu", "allowed_in": "infrared", "gruneisen_parameter": null, "slope_cm-1_per_GPa": null, "kinetic_energy_and_motion": "La 69%, Cu 19%"}, {"frequency_cm-1": 59, "symmetry": "Eg", "allowed_in": "Raman", "gruneisen_parameter": 5.1, "slope_cm-1_per_GPa": 3.1, "kinetic_energy_and_motion": "Cu 90%"}, {"frequency_cm-1": 76, "symmetry": "Eu", "allowed_in": "infrared", "gruneisen_parameter": 4.2, "slope_cm-1_per_GPa": 3.3, "kinetic_energy_and_motion": "Cu 84%"}, {"frequency_cm-1": 76, "symmetry": "Eg", "allowed_in": "Raman", "gruneisen_parameter": 2.6, "slope_cm-1_per_GPa": 2.1, "kinetic_energy_and_motion": "Cu 78%, P 22%"}, {"frequency_cm-1": 80, "symmetry": "A2u", "allowed_in": "infrared", "gruneisen_parameter": 3.1, "slope_cm-1_per_GPa": 2.6, "kinetic_energy_and_motion": "La 82%"}, {"frequency_cm-1": 106, "symmetry": "Eu", "allowed_in": "infrared", "gruneisen_parameter": 2.5, "slope_cm-1_per_GPa": 2.8, "kinetic_energy_and_motion": "La 48%, Cu 40%"}, {"frequency_cm-1": 113, "symmetry": "A1g", "allowed_in": "Raman", "gruneisen_parameter": 2.1, "slope_cm-1_per_GPa": 2.5, "kinetic_energy_and_motion": "Cu 85%"}, {"frequency_cm-1": 116, "symmetry": "B1g", "allowed_in": "Raman", "gruneisen_parameter": 2.8, "slope_cm-1_per_GPa": 3.4, "kinetic_energy_and_motion": "Cu 100%"}, {"frequency_cm-1": 119, "symmetry": "Eg", "allowed_in": "Raman", "gruneisen_parameter": 1.5, "slope_cm-1_per_GPa": 1.8, "kinetic_energy_and_motion": "La 99%"}, {"frequency_cm-1": 124, "symmetry": "B2u", "allowed_in": "neither Raman nor infrared", "gruneisen_parameter": 2.6, "slope_cm-1_per_GPa": 3.4, "kinetic_energy_and_motion": "Cu 100%"}, {"frequency_cm-1": 128, "symmetry": "A2u", "allowed_in": "infrared", "gruneisen_parameter": 2.4, "slope_cm-1_per_GPa": 3.2, "kinetic_energy_and_motion": "La 59%, Cu 25%, P 16%"}, {"frequency_cm-1": 179, "symmetry": "A2u", "allowed_in": "infrared", "gruneisen_parameter": 3.02, "slope_cm-1_per_GPa": 5.7, "kinetic_energy_and_motion": "P 72%, Cu 28%; stretches Cu–P"}, {"frequency_cm-1": 200, "symmetry": "A1g", "allowed_in": "Raman", "gruneisen_parameter": 1.0, "slope_cm-1_per_GPa": 2.1, "kinetic_energy_and_motion": "La 94%"}, {"frequency_cm-1": 230, "symmetry": "Eg", "allowed_in": "Raman", "gruneisen_parameter": 2.04, "slope_cm-1_per_GPa": 4.9, "kinetic_energy_and_motion": "P 93%; stretches Cu–P"}, {"frequency_cm-1": 237, "symmetry": "Eu", "allowed_in": "infrared", "gruneisen_parameter": 2.06, "slope_cm-1_per_GPa": 5.1, "kinetic_energy_and_motion": "P 78%, La 17%; stretches Cu–P"}, {"frequency_cm-1": 277, "symmetry": "A1g", "allowed_in": "Raman", "gruneisen_parameter": 1.25, "slope_cm-1_per_GPa": 3.6, "kinetic_energy_and_motion": "P 88%; stretches Cu–P"}, {"frequency_cm-1": 281, "symmetry": "A2u", "allowed_in": "infrared", "gruneisen_parameter": 1.21, "slope_cm-1_per_GPa": 3.6, "kinetic_energy_and_motion": "P 90%; stretches Cu–P"}, {"frequency_cm-1": 287, "symmetry": "Eg", "allowed_in": "Raman", "gruneisen_parameter": 1.45, "slope_cm-1_per_GPa": 4.4, "kinetic_energy_and_motion": "P 76%, Cu 24%; stretches Cu–P"}, {"frequency_cm-1": 290, "symmetry": "Eu", "allowed_in": "infrared", "gruneisen_parameter": 1.5, "slope_cm-1_per_GPa": 4.5, "kinetic_energy_and_motion": "P 72%, Cu 21%; stretches Cu–P"}, {"frequency_cm-1": 301, "symmetry": "B1g", "allowed_in": "Raman", "gruneisen_parameter": 1.08, "slope_cm-1_per_GPa": 3.4, "kinetic_energy_and_motion": "O 100%"}, {"frequency_cm-1": 312, "symmetry": "Eu", "allowed_in": "infrared", "gruneisen_parameter": 1.49, "slope_cm-1_per_GPa": 4.9, "kinetic_energy_and_motion": "O 87%"}, {"frequency_cm-1": 379, "symmetry": "A1g", "allowed_in": "Raman", "gruneisen_parameter": 1.39, "slope_cm-1_per_GPa": 5.5, "kinetic_energy_and_motion": "P 100%; stretches P–P and Cu–P"}, {"frequency_cm-1": 441, "symmetry": "Eg", "allowed_in": "Raman", "gruneisen_parameter": 0.97, "slope_cm-1_per_GPa": 4.5, "kinetic_energy_and_motion": "O 100%"}, {"frequency_cm-1": 442, "symmetry": "A2u", "allowed_in": "infrared", "gruneisen_parameter": 0.75, "slope_cm-1_per_GPa": 3.5, "kinetic_energy_and_motion": "O 89%"}], "bulk_modulus_GPa": 95, "percent_change_of_axes_for_1_percent_of_volume": {"a": 0.27, "c": 0.46}}, "structure": {"cell": {"a": 4.042, "c": 26.889}, "sites": [["La", "2a", 0, 0, 0], ["La", "4e", 0, 0, 0.296], ["Cu", "8g", 0, 0.5, 0.0934], ["P", "4e", 0, 0, 0.1369], ["P", "4e", 0, 0, 0.4581], ["O", "4d", 0, 0.5, 0.25]], "relaxed_in": "r²SCAN", "starting_structure": "a calculated one from the Materials Project"}, "ground_state": {"method": "r²SCAN", "program": "dft", "energy_above_hull_meV_per_atom": 0, "magnetic_order": "none"}, "notes_on_the_results": {"notes": ["If it's really a metal, free electrons largely hide the infrared lines.", "A separate calculation of its harmonic spectrum, by frozen waves, found no imaginary mode at its own wavevectors."]}, "run_times": {"this_property": ["r²SCAN relaxation in a fixed cell, 5 runs (13 atoms, 400 k-points): from 11 s (2 steps) to 19 s (4 steps) on 16 vCPUs (AMD EPYC), summing to 79 s.", "r²SCAN DFPT Γ-point phonons with their ground state, 3 runs (13 atoms, 400 k-points): 37 to 40 min each on 16 vCPUs (AMD EPYC), summing to 1.9 h.", "Together these used 31 vCPU-hours."]}}